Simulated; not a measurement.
{"formula": "Y3Zr4", "space_group": "P6_3/m", "property": "Bader charges", "method": {"name": "r²SCAN, with Bader's analysis of the density", "program": "our DFT code", "known_error": "In our tests on over 100 crystals, our DFT code's and VASP's mean charges of an element differed by 0.01 e in the median, and by about 0.3 e at most, in perchlorates, where our DFT code's match a calculation with all the electrons."}, "notes": ["Sites are numbered by element in the order of the structure's list, and are given only where an element's atoms differ by 0.05 e or more.", "A Bader charge is not an oxidation state: in a salt it's usually smaller, and in an alloy it also counts how the atoms share the space.", "Our own script averages the atoms' charges, and gives any maximum of the density on a bond between two like atoms of a non-metal or metalloid to those atoms.", "Electrons between the atoms, as in an electride, count as an atom's unless the density has a maximum there."], "values": {"mean_charges_e": {"Y": 1.01, "Zr": -0.76}, "charges_of_unlike_sites_e": {"Zr1": -1.51, "Zr2": -0.51}, "mean_basin_volumes_Å3": {"Y": 20.5, "Zr": 31.9}}, "structure": {"cell": {"a": 9.041, "c": 5.34}, "sites": [["Y", "6h", 0.4622, 0.0937, 0.25], ["Zr", "2c", "1/3", "2/3", 0.25], ["Zr", "6h", 0.0493, 0.8251, 0.25]], "relaxed_in": "r²SCAN", "starting_structure": "a calculated one from the Open Quantum Materials Database"}, "ground_state": {"method": "r²SCAN", "program": "our DFT code", "energy_above_hull_meV_per_atom": 102, "magnetic_order": "none"}, "run_times": {"this_property": ["Our DFT code, r²SCAN single point with Bader charges (14 atoms, 324 k-points): 28 s on 16 vCPUs (Intel Xeon)."]}}